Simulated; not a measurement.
{"formula": "Hf3CN2", "space_group": "Immm", "property": "electric field gradients and quadrupole couplings", "method": {"name": "r²SCAN", "program": "dft", "known_error": "In our tests on 74 crystals, 83 quadrupole couplings of various elements lay typically 10% from the measured ones, and within 25% four times in five, though small ones can be far off."}, "notes": ["The gradients are for atoms at rest. Vzz is the tensor's principal value of largest size. A coupling is the size of eQVzz/h, for the isotope's tabulated quadrupole moment Q (Stone, IAEA, INDC(NDS)-0833, 2021). A site's number counts its element's sites in the structure's order.", "Spin–orbit coupling is left out, which can move the gradients at and beside Hf. In our tests it moved some heavy elements' by next to nothing, and Bi's in Bi₂Se₃ by over half."], "caution": "Some of these results are doubtful; see the notes after them.", "values": {"sites": {"Hf1": {"Vzz_1e21_V_per_m2": -22.3, "asymmetry": 0.04, "isotope": "177Hf", "quadrupole_coupling_size_MHz": 1814, "highest_NQR_line_MHz": 389}, "Hf2": {"Vzz_1e21_V_per_m2": 9.28, "asymmetry": 0.17, "isotope": "177Hf", "quadrupole_coupling_size_MHz": 756, "highest_NQR_line_MHz": 162}, "C": {"Vzz_1e21_V_per_m2": 0.36, "asymmetry": 0.73}, "N": {"Vzz_1e21_V_per_m2": -0.43, "asymmetry": 0.39, "Vzz_axis": "along b (towards a neighbouring Hf)", "isotope": "14N", "quadrupole_coupling_size_MHz": 0.212, "highest_NQR_line_MHz": 0.179}}}, "structure": {"cell": {"a": 3.228, "b": 4.558, "c": 9.705}, "sites": [["Hf", "2a", 0, 0, 0], ["Hf", "4i", 0, 0, 0.3368], ["C", "2d", 0.5, 0, 0.5], ["N", "4j", 0.5, 0, 0.166]], "relaxed_in": "r²SCAN", "starting_structure": "a calculated one from the Alexandria database"}, "ground_state": {"method": "r²SCAN", "program": "dft", "energy_above_hull_meV_per_atom": 2, "magnetic_order": "none"}, "notes_on_the_results": {"notes": ["At N, a coarser mesh of k-points changes the gradient by 8%.", "By Löwdin's projections, N's p orbital along the axis of Vzz holds 1.43 electrons, and the two across it 1.42 each on average. These counts move charge from anions to cations, so they compare only between sites with like neighbours, and to about 0.03 electron. In our tests an imbalance of under 0.2 electron followed the gradient poorly.", "At Hf1, Hf2 and C, a coarser mesh of k-points may change the gradient by up to a quarter, or by 0.04 × 10²¹ V/m² where it is small."]}, "run_times": {"this_property": ["r²SCAN single point with electric field gradients (6 atoms, 6,000 k-points): 20 s on 16 vCPUs (AMD EPYC).", "r²SCAN single point with electric field gradients (6 atoms, 2,560 k-points): 26 s on 4 vCPUs (AMD EPYC).", "r²SCAN single point (6 atoms, 1,125 k-points): 11 s on 4 vCPUs (AMD EPYC).", "Together these used 7.8 vCPU-minutes."]}}